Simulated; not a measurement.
{"formula": "C19H12BrN", "space_group": "P-1", "property": "Bader charges", "method": {"name": "r²SCAN+rVV10, with Bader's analysis of the density", "program": "our DFT code", "known_error": "In our tests on over 100 crystals, our DFT code's and VASP's mean charges of an element differed by 0.01 e in the median, and by about 0.3 e at most, in perchlorates, where our DFT code's match a calculation with all the electrons."}, "notes": ["Sites are numbered by element in the order of the structure's list, and are given only where an element's atoms differ by 0.05 e or more.", "A Bader charge is not an oxidation state: in a salt it's usually smaller, and in an alloy it also counts how the atoms share the space.", "Our own script averages the atoms' charges, and gives any maximum of the density on a bond between two like atoms of a non-metal or metalloid to those atoms.", "The remaining notes are on the crystal's structure and ground state.", "In a crystal of molecules, the gap in r²SCAN+rVV10 was typically 35 to 45% narrower than by G₀W₀ in our tests."], "structure": {"cell": {"a": 3.89, "b": 11.519, "c": 15.213, "alpha": 105.97, "beta": 94.25, "gamma": 90.3}, "sites": [["C", "2i", 0.0089, 0.1736, 0.3664], ["C", "2i", 0.0185, 0.355, 0.3106], ["C", "2i", 0.0649, 0.7028, 0.6217], ["C", "2i", 0.0705, 0.881, 0.5653], ["C", "2i", 0.1643, 0.108, 0.2845], ["C", "2i", 0.1654, 0.2935, 0.2337], ["C", "2i", 0.2189, 0.6386, 0.5425], ["C", "2i", 0.2182, 0.8159, 0.4878], ["C", "2i", 0.2405, 0.169, 0.2187], ["C", "2i", 0.2877, 0.3403, 0.7339], ["C", "2i", 0.2935, 0.6938, 0.4764], ["C", "2i", 0.3491, 0.7029, 0.116], ["C", "2i", 0.3689, 0.9291, 0.1974], ["C", "2i", 0.3745, 0.2237, 0.7334], ["C", "2i", 0.3958, 0.1028, 0.1406], ["C", "2i", 0.391, 0.4364, 0.8093], ["C", "2i", 0.4223, 0.5851, 0.1156], ["C", "2i", 0.4443, 0.8013, 0.1911], ["C", "2i", 0.4584, 0.9825, 0.129], ["H", "2i", 0.0124, 0.9753, 0.5751], ["H", "2i", 0.0369, 0.5499, 0.6773], ["H", "2i", 0.1348, 0.3551, 0.6756], ["H", "2i", 0.2308, 0.3383, 0.1828], ["H", "2i", 0.2773, 0.5445, 0.5348], ["H", "2i", 0.2794, 0.8587, 0.4354], ["H", "2i", 0.2929, 0.1479, 0.6755], ["H", "2i", 0.3335, 0.5107, 0.0574], ["H", "2i", 0.3245, 0.5281, 0.8109], ["H", "2i", 0.4144, 0.6436, 0.4159], ["H", "2i", 0.4135, 0.0698, 0.9292], ["H", "2i", 0.4706, 0.1482, 0.0909], ["N", "2i", 0.2322, 0.9905, 0.2732], ["Br", "2i", 0.1053, 0.7234, 0.0076]], "relaxed_in": "r²SCAN+rVV10", "starting_structure": "a measured one from the Crystallography Open Database"}, "values": {"mean_charges_e": {"C": 0.04, "H": 0.06, "N": -1.28, "Br": -0.12}, "charges_of_unlike_sites_e": {"C1": -0.01, "C2": -0.04, "C3": 0.0, "C4": -0.02, "C5": 0.56, "C6": -0.04, "C7": -0.04, "C8": -0.04, "C9": -0.01, "C10": -0.03, "C11": -0.04, "C12": -0.11, "C13": 0.62, "C14": -0.01, "C15": -0.04, "C16": -0.03, "C17": 0.01, "C18": 0.03, "C19": -0.03}, "mean_basin_volumes_Å3": {"C": 10.4, "H": 6.6, "N": 15.1, "Br": 33.9}}, "ground_state": {"method": "r²SCAN+rVV10", "program": "our DFT code", "energy_above_hull_meV_per_atom": 218, "magnetic_order": "none"}, "run_times": {"this_property": ["Our DFT code, r²SCAN+rVV10 single point with Bader charges (66 atoms, 72 k-points): 48 s on 16 vCPUs (Intel Xeon)."]}}